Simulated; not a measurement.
{"material": "amorphous SiO₂/largely crystalline HfO₂ with an oxide layer of 75% B and 25% Sn", "family": "dipole layers between amorphous silica and largely crystalline hafnia", "design": {"dopant": "Sn", "codopant": "B", "share": 75}, "added_cations_1e14_per_cm2": {"B": 5.44, "Sn": 1.81}, "method": "Learned potentials made this structure. NEP89 quenched the two films, and PET-MAD relaxed them, and then, with every mass set to 25 u, melted the middle of the stack at 5000 K, held it at 3200 K for 4.5 ps, cooled it to 1400 K in 9 ps and then to 100 K, and relaxed it. r²SCAN at 500 eV (PAW, Γ point, dipole correction) then relaxed it for up to 12 steps, towards 0.12 eV/Å. Atoms tagged 0 stayed where the potentials put them, and those tagged 2 moved as one body. The undoped stacks' and crystalline oxides' values were calculated beforehand in the DFT code, with the same PAW files. A threshold shift is the vacuum step of a blank, which is the same stack with a layer of HfO₂, less this stack's.", "check_against_measurements": "This method missed its check: for six elements, differences between mean shifts were 0.32 V off, where 0.25 was allowed and predicting no change gives 0.44. That supports a large change's direction, and not its size. The other quantities are unchecked. No measured shift was compared for B. No measured shift was compared for Sn.", "limits": "There is no silicon channel, gate metal or fixed charge, and the layer was put at the interface by hand. The potentials have no explicit long-range electrostatics. PET-MAD's energies favour large dipoles more than r²SCAN's do, so it probably exaggerates differences between layers. The slab's free faces can set its gap. The melt's height is fixed by an assumed volume for each oxide, which the added thickness mostly repeats.", "note": "This is one small glass. Its step scatters from glass to glass by 0.6 to 1.2 V, depending on the layer, so only the mean of many is a prediction. A state's shares are as the DFT code divides it among the atoms, and another division would give other shares.", "zero_of_the_shifts": "The blank only adds HfO₂ to HfO₂, which should shift nothing, yet its vacuum step lies 0.26 ± 0.05 V from that of the stack with no layer, for an unknown cause. So the zero of these shifts is unsure by about that much, and those from the blank were mostly more negative than the measured ones. This layer's mean shift is negative from the blank and positive from the stack with no layer, so the calculation doesn't show which way it moves a threshold.", "threshold_shift_of_all_cells_V": {"mean": -0.013, "standard_error": 0.08, "cells": 111, "mean_from_the_stack_with_no_layer": 0.24}, "r2SCAN": {"vacuum_step_hafnia_less_silica_eV": -1.726, "slab_gap_eV": 3.891, "highest_filled_state_shares": {"O": 0.94, "Si": 0.0, "Hf": 0.06, "B": 0.0, "Sn": 0.0}, "lowest_empty_state_shares": {"O": 0.57, "Si": 0.0, "Hf": 0.12, "B": 0.02, "Sn": 0.28}, "threshold_shift_V": 0.436, "largest_force_left_eV_per_angstrom": 0.093, "dopants": {"B": {"effective_coordination_number": 2.99, "oxygen_bond_angstrom": 1.373, "share_of_its_oxygens_on_Si": 0.13, "share_of_its_oxygens_on_Hf": 0.47}, "Sn": {"effective_coordination_number": 4.69, "oxygen_bond_angstrom": 2.002, "share_of_its_oxygens_on_Si": 0.0, "share_of_its_oxygens_on_Hf": 0.67}}, "Si_O_Si_bridges": 47, "oxygens_on_one_Si": 2, "O_O_bonds": 0}, "structure_from_the_learned_potentials": {"cell_angstrom": [10.5, 10.5, 29.0], "elements": "O Si O Si O O O Si Si Si Si O O O O O O O Si O O O O O O O O Si Si O O O Si Si Si Si O O O O O Si O Si Si O O Si O O O Si Si Si O O Si O O O O O O O O O O Si Si O O Si O O O Hf Hf O O O O Hf Hf O O Hf O O O Hf Hf O Hf O O O O O O Hf Hf Hf O Hf Hf O O O O O O O O O Hf Hf Hf O O O O Hf Hf O O O Hf O O Hf O Hf Hf O Hf O O O O Hf O O O O O O B B B O O O O B O B O B O Sn O O O Sn O", "tags": "000111001000100001110011001000101100001100001110000111111100111110111110122111221122221221111121112222111211111111122221222222111121212122122222111111111111111111111", "positions_angstrom": [[5.39, 8.342, 5.884], [2.246, 3.444, 5.968], [2.34, 6.485, 7.952], [2.345, 8.932, 11.591], [9.199, 5.267, 10.745], [6.162, 9.352, 12.645], [1.194, 2.421, 5.25], [0.856, 8.887, 6.466], [7.882, 4.629, 10.083], [4.861, 2.137, 6.582], [2.404, 6.354, 6.322], [0.125, 1.775, 7.575], [9.718, 9.236, 10.304], [1.341, 10.381, 6.028], [5.27, 7.155, 8.199], [6.27, 3.005, 6.594], [5.158, 4.375, 8.442], [3.281, 3.881, 10.15], [1.645, 1.244, 11.134], [5.442, 6.735, 12.657], [3.773, 2.955, 5.675], [7.704, 4.504, 8.478], [8.735, 9.989, 12.644], [3.413, 4.449, 12.92], [3.962, 6.274, 5.954], [1.108, 8.76, 8.063], [2.372, 8.029, 10.246], [6.443, 4.4, 7.447], [5.823, 9.786, 6.497], [7.312, 9.922, 5.908], [7.405, 10.419, 10.452], [1.628, 7.661, 5.728], [6.606, 5.638, 12.364], [6.518, 2.774, 11.659], [0.986, 2.712, 8.555], [5.941, 8.342, 9.055], [6.418, 5.698, 6.455], [5.719, 9.681, 8.126], [2.641, 10.484, 11.235], [0.853, 8.895, 12.3], [4.353, 1.982, 8.133], [0.433, 1.247, 6.072], [5.031, 0.62, 6.024], [8.786, 10.09, 6.461], [10.096, 9.82, 11.777], [5.22, 8.358, 10.483], [3.574, 8.471, 12.535], [1.553, 7.498, 8.965], [9.752, 8.802, 6.198], [9.444, 0.815, 5.609], [1.853, 4.984, 5.632], [2.575, 3.957, 11.63], [0.198, 5.173, 10.219], [5.123, 8.226, 12.096], [0.166, 0.824, 11.611], [2.1, 2.473, 12.044], [7.256, 10.416, 12.085], [5.33, 2.538, 10.569], [0.121, 3.906, 9.202], [8.699, 10.322, 8.076], [7.559, 8.177, 9.171], [6.738, 5.595, 10.733], [6.275, 4.046, 12.693], [0.347, 6.594, 9.491], [1.654, 1.715, 9.604], [2.088, 3.343, 7.566], [1.309, 4.952, 11.373], [8.378, 9.558, 9.457], [4.495, 3.161, 9.31], [7.796, 3.142, 10.734], [6.787, 1.414, 12.491], [5.295, 6.881, 6.597], [7.108, 4.507, 16.083], [7.759, 0.553, 23.746], [7.431, 9.303, 21.933], [1.843, 3.812, 18.425], [4.949, 9.154, 19.512], [3.618, 4.403, 19.124], [10.2, 0.558, 23.695], [4.903, 9.309, 21.736], [7.884, 6.196, 13.154], [4.858, 5.921, 19.682], [1.069, 4.052, 22.221], [2.508, 4.051, 23.748], [4.95, 7.557, 23.695], [8.905, 5.803, 23.321], [8.704, 0.486, 19.724], [7.759, 4.052, 23.75], [2.182, 2.302, 21.934], [9.602, 2.23, 19.682], [7.459, 4.233, 18.175], [9.036, 5.58, 17.737], [10.042, 2.194, 16.262], [0.504, 9.376, 17.998], [2.509, 0.552, 23.748], [3.557, 7.428, 19.627], [3.057, 2.83, 14.661], [0.872, 7.61, 20.019], [7.431, 2.304, 21.934], [3.654, 5.802, 23.322], [3.655, 9.301, 23.321], [6.319, 4.054, 22.223], [4.311, 1.66, 16.354], [9.951, 5.942, 19.629], [9.758, 9.29, 19.678], [2.181, 9.303, 21.933], [8.685, 2.986, 15.076], [0.813, 3.99, 20.074], [5.983, 5.718, 18.028], [8.737, 4.137, 19.82], [6.086, 4.043, 20.05], [9.674, 5.626, 14.539], [0.832, 3.912, 16.455], [2.993, 2.021, 18.95], [4.837, 2.43, 19.583], [1.068, 0.553, 22.222], [8.905, 2.303, 23.323], [10.2, 4.058, 23.692], [10.154, 2.31, 21.737], [1.126, 5.798, 18.215], [7.76, 7.552, 23.747], [1.069, 7.553, 22.22], [8.904, 9.302, 23.322], [2.509, 7.551, 23.746], [10.153, 9.312, 21.736], [10.153, 5.812, 21.736], [5.205, 6.159, 16.239], [8.207, 8.864, 17.192], [8.634, 2.588, 17.722], [2.1, 7.712, 18.213], [2.181, 5.801, 21.933], [1.813, 0.509, 18.268], [6.319, 7.553, 22.222], [0.485, 2.141, 18.2], [6.318, 0.552, 22.221], [8.836, 7.545, 19.72], [7.432, 5.802, 21.935], [10.2, 7.558, 23.692], [9.988, 0.311, 15.712], [3.654, 2.302, 23.323], [4.904, 2.308, 21.739], [4.949, 4.057, 23.694], [4.95, 0.554, 23.694], [4.903, 5.811, 21.738], [5.969, 9.032, 17.87], [5.56, 0.592, 19.974], [3.635, 4.017, 14.224], [8.844, 6.604, 14.063], [6.875, 8.521, 16.986], [3.549, 6.875, 17.008], [1.991, 1.436, 16.307], [3.177, 9.576, 18.438], [8.959, 7.918, 14.414], [3.116, 1.982, 15.738], [6.434, 2.321, 15.494], [7.426, 3.308, 15.491], [4.35, 4.795, 15.067], [5.539, 2.247, 16.505], [0.697, 7.544, 16.323], [9.739, 8.908, 15.952], [5.843, 2.722, 17.788], [0.841, 0.473, 20.095], [6.437, 7.686, 15.98], [10.455, 5.681, 16.321], [6.05, 7.558, 20.169]]}, "structure_after_r2SCAN": {"cell_angstrom": [10.5, 10.5, 29.0], "elements": "O Si O Si O O O Si Si Si Si O O O O O O O Si O O O O O O O O Si Si O O O Si Si Si Si O O O O O Si O Si Si O O Si O O O Si Si Si O O Si O O O O O O O O O O Si Si O O Si O O O Hf Hf O O O O Hf Hf O O Hf O O O Hf Hf O Hf O O O O O O Hf Hf Hf O Hf Hf O O O O O O O O O Hf Hf Hf O O O O Hf Hf O O O Hf O O Hf O Hf Hf O Hf O O O O Hf O O O O O O B B B O O O O B O B O B O Sn O O O Sn O", "tags": "000111001000100001110011001000101100001100001110000111111100111110111110122111221122221221111121112222111211111111122221222222111121212122122222111111111111111111111", "positions_angstrom": [[5.39, 8.342, 5.884], [2.246, 3.444, 5.968], [2.34, 6.485, 7.952], [2.309, 8.929, 11.605], [9.178, 5.275, 10.731], [6.131, 9.313, 12.644], [1.194, 2.421, 5.25], [0.856, 8.887, 6.466], [7.867, 4.616, 10.079], [4.861, 2.137, 6.582], [2.404, 6.354, 6.322], [0.125, 1.775, 7.575], [9.709, 9.205, 10.3], [1.341, 10.381, 6.028], [5.27, 7.155, 8.199], [6.27, 3.005, 6.594], [5.158, 4.375, 8.442], [3.248, 3.85, 10.118], [1.575, 1.235, 11.125], [5.37, 6.69, 12.642], [3.773, 2.955, 5.675], [7.704, 4.504, 8.478], [8.695, 9.929, 12.641], [3.394, 4.398, 12.859], [3.962, 6.274, 5.954], [1.108, 8.76, 8.063], [2.348, 8.028, 10.259], [6.443, 4.4, 7.447], [5.823, 9.786, 6.497], [7.312, 9.922, 5.908], [7.39, 10.381, 10.444], [1.628, 7.661, 5.728], [6.535, 5.594, 12.324], [6.507, 2.738, 11.637], [0.986, 2.712, 8.555], [5.941, 8.342, 9.055], [6.418, 5.698, 6.455], [5.719, 9.681, 8.126], [2.586, 10.49, 11.271], [0.82, 8.868, 12.317], [4.353, 1.982, 8.133], [0.433, 1.247, 6.072], [5.031, 0.62, 6.024], [8.786, 10.09, 6.461], [10.059, 9.779, 11.781], [5.207, 8.338, 10.478], [3.546, 8.467, 12.536], [1.553, 7.498, 8.965], [9.752, 8.802, 6.198], [9.444, 0.815, 5.609], [1.853, 4.984, 5.632], [2.521, 3.954, 11.58], [0.174, 5.191, 10.194], [5.089, 8.199, 12.086], [0.107, 0.791, 11.614], [1.963, 2.504, 12.002], [7.227, 10.372, 12.075], [5.316, 2.527, 10.552], [0.121, 3.906, 9.202], [8.699, 10.322, 8.076], [7.556, 8.161, 9.155], [6.692, 5.56, 10.703], [6.236, 4.005, 12.67], [0.322, 6.602, 9.452], [1.625, 1.681, 9.591], [2.088, 3.343, 7.566], [1.302, 5.003, 11.338], [8.377, 9.538, 9.447], [4.488, 3.157, 9.298], [7.79, 3.13, 10.731], [6.763, 1.374, 12.459], [5.295, 6.881, 6.597], [7.045, 4.353, 15.831], [7.614, 0.334, 23.47], [7.286, 9.084, 21.656], [1.758, 3.569, 18.162], [4.841, 8.953, 19.261], [3.544, 4.153, 18.829], [10.055, 0.339, 23.419], [4.758, 9.09, 21.46], [7.808, 6.165, 13.091], [4.737, 5.712, 19.403], [0.924, 3.834, 21.945], [2.363, 3.832, 23.471], [4.804, 7.338, 23.418], [8.76, 5.584, 23.045], [8.572, 0.268, 19.47], [7.614, 3.834, 23.474], [2.037, 2.084, 21.657], [9.509, 1.982, 19.403], [7.39, 4.017, 17.93], [8.998, 5.36, 17.468], [9.956, 2.027, 15.969], [0.395, 9.169, 17.708], [2.364, 0.333, 23.471], [3.422, 7.211, 19.451], [3.01, 2.669, 14.492], [0.74, 7.411, 19.728], [7.286, 2.085, 21.658], [3.509, 5.583, 23.046], [3.51, 9.082, 23.045], [6.174, 3.835, 21.946], [4.254, 1.44, 16.142], [9.864, 5.713, 19.363], [9.588, 9.05, 19.385], [2.036, 9.084, 21.657], [8.584, 2.811, 14.797], [0.714, 3.766, 19.798], [5.959, 5.516, 17.817], [8.642, 3.908, 19.56], [5.971, 3.83, 19.797], [9.675, 5.482, 14.307], [0.785, 3.7, 16.178], [2.883, 1.778, 18.72], [4.736, 2.222, 19.312], [0.923, 0.334, 21.946], [8.76, 2.084, 23.047], [10.055, 3.839, 23.415], [10.009, 2.091, 21.461], [1.085, 5.566, 17.96], [7.615, 7.334, 23.47], [0.924, 7.334, 21.943], [8.759, 9.084, 23.046], [2.364, 7.332, 23.469], [10.008, 9.093, 21.459], [10.008, 5.593, 21.46], [5.254, 6.01, 16.036], [8.255, 8.695, 17.137], [8.555, 2.378, 17.444], [2.054, 7.494, 17.986], [2.036, 5.582, 21.656], [1.715, 0.299, 17.997], [6.174, 7.334, 21.945], [0.39, 1.922, 17.907], [6.173, 0.333, 21.944], [8.715, 7.284, 19.506], [7.287, 5.583, 21.659], [10.055, 7.339, 23.416], [9.931, 0.138, 15.478], [3.509, 2.083, 23.047], [4.759, 2.09, 21.462], [4.804, 3.838, 23.418], [4.805, 0.335, 23.417], [4.758, 5.592, 21.461], [5.967, 8.918, 17.683], [5.439, 0.383, 19.727], [3.594, 3.872, 14.13], [8.834, 6.5, 13.939], [6.914, 8.371, 16.87], [3.616, 6.702, 16.876], [1.938, 1.195, 16.054], [3.075, 9.358, 18.187], [8.991, 7.796, 14.324], [3.065, 1.772, 15.524], [6.324, 2.186, 15.224], [7.332, 3.156, 15.212], [4.299, 4.59, 15.02], [5.469, 2.06, 16.26], [0.737, 7.325, 16.101], [9.778, 8.747, 15.858], [5.794, 2.518, 17.54], [0.689, 0.264, 19.805], [6.522, 7.533, 15.855], [10.447, 5.486, 16.083], [5.922, 7.343, 19.894]]}, "run_times": ["melt and quench of 2 cells with the learned potential PET-MAD, 64 runs (165 atoms): 3,891 to 7,274 s each on 4 vCPUs (AMD EPYC).", "r²SCAN relaxation, 127 runs (165 atoms): 132 to 909 s each on 16 vCPUs (AMD EPYC, Intel Xeon).", "HSE06 single point, 4 runs (165 atoms): 714 to 772 s each on 16 vCPUs (Intel Xeon)."]}